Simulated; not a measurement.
{"formula": "BaCaLa2Rh", "space_group": "P4/mmm", "property": "plasma frequency and Fermi velocity", "method": {"name": "r²SCAN", "program": "The DFT code and BoltzTraP2 26.3.1", "known_error": "In our tests on 28 metals, its plasma frequencies missed the measured ones by 13% in the median and were mostly too high, most of all in the magnets Fe and FeSn, at 1.7 and 2.6 times the measured."}, "notes": ["BoltzTraP2 interpolated the bands from 675 irreducible k-points. The sums over the Fermi surface are at 300 K, without spin–orbit coupling. The plasma frequency is Drude's, unscreened. All electrons are taken to have one mean free path λ, which isn't calculated. Correlations that make electrons heavier are left out."], "structure": {"cell": {"a": 5.636, "c": 6.078}, "sites": [["Ba", "1a", 0, 0, 0], ["Ca", "1c", 0.5, 0.5, 0], ["La", "2e", 0, 0.5, 0.5], ["Rh", "1d", 0.5, 0.5, 0.5]], "relaxed_in": "r²SCAN", "starting_structure": "a calculated one from the Alexandria database"}, "values": {"plasma_frequency_eV": 2.48, "rms_fermi_velocity_1e5_m_per_s": 3.19, "resistivity_times_mean_free_path_1e-16_ohm_m2": 26.9, "lowest_plasma_frequency_eV": 2.2, "highest_plasma_frequency_eV": 2.62, "resistivity_times_mean_free_path_along_best_axis_1e-16_ohm_m2": 25.1, "resistivity_times_mean_free_path_along_worst_axis_1e-16_ohm_m2": 31.5}, "ground_state": {"method": "r²SCAN", "program": "dft", "energy_above_hull_meV_per_atom": 61, "magnetic_order": "none"}, "notes_on_the_results": {"notes": ["The plasma frequency is 2.62 eV in the ab plane and 2.20 along c, with a root mean square of 2.48. On their own k-mesh, these sums have 0.89 states per eV and atom at the Fermi level.", "The resistivity times λ is 25.1 × 10⁻¹⁶ Ω m² in the ab plane and 31.5 along c, with a harmonic mean of 26.9."]}, "run_times": {"this_property": ["r²SCAN single point with band energies, 2 runs (5 atoms, 250 k-points): 15 s (bands at 48 k-points) and 20 s (bands at 112 k-points) on 4 vCPUs (AMD EPYC).", "r²SCAN single point with band energies, 5 runs (5 atoms, 250 k-points): from 9 s (bands at 270 k-points) to 15 s (bands at 675 k-points) on 16 vCPUs (AMD EPYC), summing to 58 s.", "BoltzTraP2, band interpolation and Boltzmann transport, 4 runs (5 atoms, 6 bands): from 2 s (48 irreducible k-points) to 5 s (675 irreducible k-points) on 4 vCPUs (Intel Xeon), summing to 13 s.", "Together these used 19 vCPU-minutes."]}}